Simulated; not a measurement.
{"formula": "Sr4As2O", "space_group": "P2_1/m", "property": "Bader charges", "method": {"name": "r²SCAN+rVV10, with Bader's analysis of the density", "program": "our DFT code", "known_error": "In our tests on over 100 crystals, our DFT code's and VASP's mean charges of an element differed by 0.01 e in the median, and by about 0.3 e at most, in perchlorates, where our DFT code's match a calculation with all the electrons."}, "notes": ["Sites are numbered by element in the order of the structure's list, and are given only where an element's atoms differ by 0.05 e or more.", "A Bader charge is not an oxidation state: in a salt it's usually smaller, and in an alloy it also counts how the atoms share the space.", "Our own script averages the atoms' charges, and gives any maximum of the density on a bond between two like atoms of a non-metal or metalloid to those atoms."], "caution": "The crystal's structure or ground state is in some doubt; see the notes after the results.", "values": {"mean_charges_e": {"Sr": 1.4, "As": -2.06, "O": -1.49}, "charges_of_unlike_sites_e": {"As1": -2.03, "As2": -2.09}, "mean_basin_volumes_Å3": {"Sr": 22.1, "As": 50.2, "O": 17.3}}, "structure": {"cell": {"a": 6.98, "b": 6.943, "c": 8.995, "beta": 109.18}, "sites": [["Sr", "2e", 0.0534, 0.25, 0.3577], ["Sr", "2e", 0.0821, 0.25, 0.9264], ["Sr", "4f", 0.4889, 0.0072, 0.2549], ["As", "2e", 0.7042, 0.25, 0.0459], ["As", "2e", 0.7705, 0.25, 0.5693], ["O", "2e", 0.2563, 0.25, 0.1972]], "relaxed_in": "r²SCAN+rVV10", "starting_structure": "a calculated one from the Alexandria database"}, "ground_state": {"method": "r²SCAN+rVV10", "program": "our DFT code", "energy_above_hull_meV_per_atom": 124, "magnetic_order": "none"}, "notes_on_the_results": {"notes": ["The remaining notes are on the crystal's structure and ground state.", "The crystal lies 124 meV per atom above another structure of this formula, one from the Materials Project in space group I4/mmm.", "At its size, the gap in r²SCAN+rVV10 is typically 20 to 40% too narrow, by our tests, and can be under half the real one."]}, "run_times": {"this_property": ["Our DFT code, r²SCAN+rVV10 single point with Bader charges (14 atoms, 96 k-points): 15 s on 16 vCPUs (AMD EPYC)."]}}